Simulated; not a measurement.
{"formula": "Tl3YSc2Se6", "space_group": "C2/m", "property": "effective masses", "method": {"name": "r²SCAN+rVV10 without spin–orbit coupling or phonons, as the bare bands' conductivity masses, averaged over each edge's carriers at 300 K", "program": "The DFT code and BoltzTraP2 26.3.1", "known_error": "In our tests against HSE06 with spin–orbit coupling, r²SCAN's mean masses were 8% off for the electrons of 12 semiconductors and 13% off for the holes of nine, which were mostly too light."}, "notes": ["A carrier's mass is the harmonic mean over directions.", "The distance to the next band is the least at one k-point, among the states within 0.1 eV of the edge.", "Spin–orbit coupling on its heavy atoms can change the masses markedly.", "Coordinates of k are in the reciprocal axes of the conventional cell.", "The remaining notes are on the crystal's structure and ground state.", "Without spin–orbit coupling, a narrow gap in r²SCAN+rVV10 of a compound of Sb, Te, Hg or Tl can be too wide as well as too narrow."], "caution": "Some of these results are doubtful; see the notes after them.", "structure": {"cell": {"a": 6.935, "b": 12.003, "c": 8.012, "beta": 106.75}, "sites": [["Tl", "2a", 0, 0, 0], ["Tl", "4g", 0, 0.3374, 0], ["Y", "2d", 0, 0.5, 0.5], ["Sc", "4h", 0, 0.1669, 0.5], ["Se", "4i", 0.2193, 0, 0.6968], ["Se", "8j", 0.24, 0.3268, 0.7005]], "relaxed_in": "r²SCAN+rVV10", "starting_structure": "a calculated one from the Alexandria database"}, "values": {"electron_mass_mₑ": 1.1, "electron_masses_by_direction_mₑ": {"at 2° from a": 0.78, "along b": 0.79, "at 2° from the normal to the ab plane": 8.0}, "electron_density_of_states_mass_mₑ": 3.1, "effective_density_of_conduction_states_at_300_K_per_cm3": 1.4e+20, "conduction_bottom_at": "zone-boundary point k = (0, 1, 0.5)", "distance_to_the_next_conduction_band_eV": 0.01, "hole_mass_mₑ": 0.27, "hole_masses_by_direction_mₑ": {"normal to the ab plane": 0.14, "along a": 0.49, "along b": 0.49}, "hole_density_of_states_mass_mₑ": 0.31, "effective_density_of_valence_states_at_300_K_per_cm3": 4.4e+18, "valence_top_at": "zone-boundary point k = (0, 0, 0.5)", "distance_to_the_next_valence_band_eV": 0.98}, "ground_state": {"method": "r²SCAN+rVV10", "program": "dft", "energy_above_hull_meV_per_atom": 6, "magnetic_order": "none"}, "notes_on_the_results": {"notes": ["HSE06 puts the conduction bottom at zone-boundary point k = (0, 1, 0), so the electrons' masses may differ from these."]}, "run_times": {"this_property": ["r²SCAN+rVV10 single point with band energies, 6 runs (12 atoms, 30 k-points): from 7 s (bands at 55 k-points) to 51 s (bands at 320 k-points) on 16 vCPUs (Intel Xeon), summing to 3.0 min.", "BoltzTraP2, band interpolation and Boltzmann transport (12 atoms, 6 bands, 648 irreducible k-points): 27 s on 4 vCPUs (Intel Xeon).", "Together these used 50 vCPU-minutes."]}}